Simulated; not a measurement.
{"formula": "SrRh2Cu4", "space_group": "I4/mmm", "property": "relaxed structure and formation energy", "method": {"name": "r²SCAN", "program": "dft", "known_error": "On alloys and other crystals with few anions or none in our tests, it missed measured formation enthalpies by 0.05 eV per atom and volumes by 1.5% on average. Its competing phases and elements may have used any of our builds. Put on one zero, their energies agreed within 0.13 meV per atom in nine of ten, but about one magnetic run in fifty ended in another state."}, "notes": ["A learned potential took the relaxation's first steps, and DFT finished it. No distortion of lower symmetry was looked for, except any that an order of spins or orbitals brings, so the crystal may be unstable against one.", "The hull is built from a list of measured and predicted phases of these elements, in the same method. Most of those were relaxed by a learned potential and then loosely by DFT, which in a few left the potential's cell as it was.", "In our tests the cohesive energies of 22 transition metals missed by 0.4 eV per atom on average, and a compound carries its elements' errors in proportion.", "The states at the Fermi level are averaged over about 0.1 eV.", "The formation energy is relative to fcc Sr (ferromagnetic in r²SCAN, unlike the real metal; the moments lower that metal by about 8 meV per Sr atom), fcc Rh and fcc Cu.", "Our list of phases has no other structure of this formula, so none was compared.", "The calculation leaves out spin–orbit coupling, which is strong on Rh, and can change or remove the moments, and with them the order and any gap.", "r²SCAN can give a metal moments that are too large, or that the real one lacks, and can choose the wrong order."], "structure": {"cell": {"a": 6.45, "c": 5.114}, "sites": [["Sr", "2a", 0, 0, 0], ["Rh", "4d", 0, 0.5, 0.25], ["Cu", "8h", 0.3075, 0.3075, 0]], "relaxed_in": "r²SCAN", "before_relaxation": {"source": "a calculated one from the Alexandria database", "space_group": "I4/mmm", "cell": {"a": 6.517, "c": 5.18}, "sites": [["Sr", "2a", 0, 0, 0], ["Rh", "4d", 0, 0.5, 0.25], ["Cu", "8h", 0.3075, 0.3075, 0]]}}, "values": {"formation_energy_eV_per_atom": -0.042, "energy_above_hull_meV_per_atom": 86, "cohesive_energy_eV_per_atom": 4.08, "band_gap_eV": 0.0, "states_at_fermi_level_per_eV_per_atom": 0.5, "unenhanced_sommerfeld_coefficient_mJ_per_K2_per_mol_of_atoms": 1.18, "density_g_per_cm3": 8.55, "volume_Å3_per_atom": 15.19, "magnetic_order": "ferromagnetic", "kind_of_order_is_decided_in_this_method": true, "net_moment_μB_per_formula_unit": 1.16, "dimensions_of_bonding": 3, "is_polar": false, "nearest_neighbours_Å": {"Cu–Cu": 2.48, "Rh–Rh": 2.56, "Sr–Cu": 2.8}, "neighbours": {"Sr": "12 Cu (4 at 2.80 and 8 at 3.10 Å)", "Rh": "2 Rh at 2.56 Å and 8 Cu at 2.67 Å", "Cu": "4 Cu (2 at 2.48 and 2 at 2.76 Å), 4 Rh at 2.67 Å and 3 Sr (1 at 2.80 and 2 at 3.10 Å)"}, "shortest_distances_of_other_pairs_Å": {"Sr–Rh": 3.47}, "lowest_mixture_of_other_formulas": [{"formula": "SrRh2Cu3", "space_group": "P6/mmm", "share_of_atoms": 0.857, "formation_energy_eV_per_atom": -0.149, "structure_is_from": "our own calculations"}, {"formula": "Cu", "share_of_atoms": 0.143}], "energy_above_that_mixture_meV_per_atom": 86}, "run_times": {"relaxation_and_ground_state": ["The learned potential PET-MAD, first guess at the structure, which DFT may not use (7 atoms): 14 s on 4 vCPUs (AMD EPYC).", "r²SCAN single point, 9 runs: from 8 s (7 atoms, 7×7×7 k-mesh, light settings) to 30 s (14 atoms, 160 k-points, spin-polarised, light settings) on 4 vCPUs, summing to 2.4 min.", "r²SCAN single point, 4 runs (spin-polarised): from 30 s (28 atoms, 80 k-points, light settings) to 63 s (28 atoms, 216 k-points) on 16 vCPUs (AMD EPYC), summing to 2.8 min.", "r²SCAN relaxation, 3 runs (spin-polarised): from 11 s (7 atoms, 320 k-points, 5 steps) to 69 s (28 atoms, 216 k-points, 4 steps) on 16 vCPUs (AMD EPYC), summing to 2.0 min.", "r²SCAN single point, 3 runs (spin-polarised, light settings): from 58 s to 88 s (both of those: 14 atoms, 160 k-points) on 4 vCPUs, summing to 3.7 min.", "r²SCAN single point, 3 runs (spin-polarised, light settings): from 31 s (14 atoms, 180 k-points) to 51 s (28 atoms, 96 k-points) on 16 vCPUs (AMD EPYC), summing to 1.9 min.", "r²SCAN single point with band energies (7 atoms, 864 k-points, bands at 216 k-points, spin-polarised): 18 s on 16 vCPUs (AMD EPYC).", "Together these used 2.3 vCPU-hours."]}}